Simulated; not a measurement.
{"formula": "BiNbO4", "space_group": "Pnna", "property": "the electronic and static permittivities, Born charges and optical vibrations at Γ", "method": {"name": "the dielectric response, starting from the crystal as relaxed in PBE0", "program": "our DFT code", "run_in": "PBE0", "by_quantity": ["birefringence: PBE0, of the electrons alone, at long wavelengths; in size", "refractive index: PBE0, of the electrons alone, at long wavelengths"], "in_general": "Perturbation theory gives the electronic permittivity and, except in most magnets, the Born charges. Where it can't take the ground state's functional, another stands in. Harmonic vibrations give the ions' part. Against measurements, r²SCAN's electronic permittivity was typically 5% off (HSE06's 2%), at worst 31% high or 66% low, and the top frequency 3%. Across 120 crystals, r²SCAN's static permittivity was typically 4% off below 20, and 21% above. Our DFT code gives the electrons' response and force constants. A repeat uses VASP. Our own scripts take slopes where runs give only forces or Berry phases, impose symmetry and sum rules, find the modes, and apply Gonze and Lee's formulas.", "caveats": ["Our DFT code calculated the response to a field and the vibrations at Γ by perturbation theory in PBE0, for the relaxed crystal. The force constants come from a coarser k-mesh than usual, and are corrected by the change that r²SCAN shows between the two. The field's k-mesh was a little too coarse. So the response is corrected by two thirds of the change that r²SCAN shows from that mesh to a converged one, since HSE06's electronic permittivity changed by about that share in our tests.", "Those differ slightly, which adds to the error of any difference between the runs, and can by itself fail a check."]}, "values": {"electronic_permittivity": 5.04, "static_permittivity": 49.2, "refractive_index": 2.245, "birefringence": 0.056, "lowest_optical_vibration_at_Γ_in_cm⁻¹": 31, "highest_vibration_at_Γ_without_the_longitudinal_shift_in_cm⁻¹": 909, "highest_vibration_at_Γ_with_the_longitudinal_shift_in_cm⁻¹": 909}, "structure": {"cell": {"a": 5.707, "b": 11.72, "c": 5.013}, "sites": [["Bi", "4c", 0.25, 0, 0.2137], ["Nb", "4d", 0.6499, 0.25, 0.25], ["O", "8e", 0.0826, 0.0982, 0.912], ["O", "8e", 0.1464, 0.6959, 0.0037]], "relaxed_in": "PBE0", "starting_structure": "a measured one from the Crystallography Open Database"}, "notes_on_the_results": {"notes": ["Our DFT code calculated the response to a field and the vibrations at Γ by perturbation theory in PBE0, for the relaxed crystal. The force constants come from a coarser k-mesh than usual, and are corrected by the change that r²SCAN shows between the two. The field's k-mesh was a little too coarse. So the response is corrected by two thirds of the change that r²SCAN shows from that mesh to a converged one, since HSE06's electronic permittivity changed by about that share in our tests. Uncorrected, its mean is 4.92.", "Electronic permittivity ε∞, with the ions held: 4.92 along a, 5.18 along b and 5.02 along c, with a mean of 5.04. Well below the gap and above the vibrations, the mean gives a refractive index of 2.245, and the birefringence is 0.056.", "Born charges in e, as means over directions: Bi +4.41 (principal values +3.88, +4.25 and +5.10), Nb +7.09 (principal values +6.48, +7.13 and +7.65), O1 −2.86 (principal values −4.67, −2.90 and −1.02), O2 −2.89 (principal values −5.39, −2.05 and −1.22).", "Static permittivity, with the ions free and the cell held: 20.7 along a, 101 along b and 25.6 along c, with a mean of 49.2. Of the 44.2 that the ions add to the mean, 13.5 comes from the vibration at 108 cm⁻¹ (kinetic energy 63% O, 26% Bi and 10% Nb) and 12.7 from that at 31 cm⁻¹ (72% Bi and 26% O). The polar vibrations' mean frequency, weighted by what each adds and taken over inverse squares, is 55 cm⁻¹.", "Optical vibrations at Γ, without the longitudinal shift, run from 31 to 909 cm⁻¹, and number 69. The lowest one's kinetic energy is 72% Bi and 26% O, and the highest one's 97% O. With the field that a long polar wave brings, the polar vibrations reach 811 cm⁻¹ at most, so the highest frequency is still the 909 of one that isn't polar."]}, "run_times": {"this_calculation": ["Our DFT code, PBE0 DFPT Γ-point phonons with their ground state (24 atoms, 18 k-points): 54 min on 32 vCPUs (Intel Xeon).", "Our DFT code, r²SCAN DFPT Γ-point phonons with their ground state, 2 runs (24 atoms): 23 s (18 k-points) and 1.7 min (24 k-points) on 16 vCPUs.", "Our DFT code, PBE0 single point (24 atoms, 8 k-points): 85 s on 16 vCPUs (Intel Xeon).", "Our DFT code, PBE0 DFPT permittivity and Born charges with their ground state (24 atoms, 8 k-points): 5.2 min on 16 vCPUs (Intel Xeon).", "Our DFT code, r²SCAN DFPT permittivity and Born charges with their ground state (24 atoms, 8 k-points): 50 s on 16 vCPUs (AMD EPYC).", "Our DFT code, r²SCAN DFPT permittivity and Born charges with their ground state (24 atoms, 24 k-points, 24-point k-mesh for the density and further k-points of its own for the field's response): 27 s on 16 vCPUs (AMD EPYC).", "Together these used 32 vCPU-hours."]}}